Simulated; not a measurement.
{"formula": "MgAl2O4", "space_group": "Fd-3m", "property": "a dopant's or impurity's charge states, levels and formation energy", "of": {"defect": "Mn on Al's site"}, "series": ["Guests on Al's site in MgAl2O4 (Fd-3m)", "Mn on Al's site in different crystals"], "results": {"r²SCAN": {"method": {"name": "r²SCAN supercell at one k-point, searched from several starting structures in PBEsol, corrected for its size, and set against HSE06's band edges, with the energies of the states that are stable or nearly so from a larger supercell of 182 atoms", "program": "VASP 6.6.1 for the supercells and the alignment of the band edges, and our DFT code for the host's permittivities, gap in HSE06 and competing phases, with our own scripts for the search, the relaxations and the size correction", "known_error": "As it's run here, against 45 measured levels of 3d metals on a site (19 in Si or Ge), this method was 0.21 eV off on average, or 17% of the gap (101% at worst), and mostly too high, where guessing mid-gap is 24% off. Any that it didn't find in the gap (8) count as at its edge. That missed our pass mark, since it often mistook the change from one guest to another. As it's run here, 30 levels of 3d metals were 0.19 eV from measured ones on average, or 22% of their mean depth, and mostly too high. Any that it didn't find in the gap (1) count as at its edge. The tests of the method as it's run here weren't blind: the calculation, and our rules for which values count, were refined after results on those cases had been seen, though nothing was fitted to them. With earlier builds and no larger supercell, a blind test passed our mark on 28 levels of Ti to Cu, nearly all in tetrahedral semiconductors, whose depths were 0.18 eV from measured ones on average (21% of the mean depth), though both in gaps of over 3.5 eV were 0.8 eV too high. Formation energies were checked only for 8 interstitial 3d metals in Si, and were 0.43 eV (16%) from measured ones on average, and mostly too low.", "formation_energies": "They are VASP's, all lowered by 0.12 eV, which is our DFT code's difference from it on single points at a charge of 0, each with its own elements. That is because VASP's PAW files here are lighter."}, "values": {"host_band_gap_in_HSE06_eV": 7.18, "stable_charges": [1, 0, -1], "transition_levels": [{"charges": "+1/0", "above_valence_band_eV": 3.38, "below_conduction_band_eV": 3.81}, {"charges": "0/-1", "above_valence_band_eV": 4.47, "below_conduction_band_eV": 2.71}], "formation_energy_with_fermi_level_at_valence_band_top_eV": {"+1": -3.02, "0": 0.36, "-1": 4.83}, "formation_energy_with_fermi_level_in_mid_gap_eV": 0.36, "growth_for_these_energies": {"favours_the_defect": "most", "chemical_potentials_from_elements_at_0_K_eV": {"Mn": -1.78, "Al": -4.75}, "in_equilibrium_with": ["solid MgMn₂O₄ from the Materials Project"]}, "unpaired_electrons": {"+1": 3, "0": 4, "-1": 5}, "capture_of_a_carrier": {"charge_before": 1, "captures": "electron", "zero_phonon_line_eV": 3.81, "relaxation_energy_eV": 1.46, "mean_phonon_energy_meV": 82, "huang_rhys_factor": 17.7, "classical_barrier_to_nonradiative_capture_eV": 0.95, "emission_peak_if_radiative_eV": 2.35, "emission_width_at_300_K_eV": 0.85}, "further_charges_may_be_stable": true}, "bader_charges": {"method": "Bader's partition of r²SCAN's density in our DFT code, on VASP's structures and spins, in units of e. They are usually much smaller than formal charges.", "by_the_cell's_charge": {"+1": {"guest": 2.0, "atom_that_it_replaces": 2.59, "nearest_neighbours": [{"element": "O", "count": 6, "mean_charge": -1.5, "in_the_perfect_crystal": -1.73}]}, "0": {"guest": 1.8, "atom_that_it_replaces": 2.59, "nearest_neighbours": [{"element": "O", "count": 6, "mean_charge": -1.6, "in_the_perfect_crystal": -1.73}]}, "−1": {"guest": 1.47, "atom_that_it_replaces": 2.59, "nearest_neighbours": [{"element": "O", "count": 6, "mean_charge": -1.68, "in_the_perfect_crystal": -1.73}]}}}, "second_code": {"method": "Our DFT code repeated the stable states in r²SCAN as single points on VASP's structures and spins, with its own PAW files and its own energies of the elements. It then searched each for a lower electronic state, with the spin free and the atoms held. The structures, the band edges, any change in a larger supercell and any hydrogen-like estimate are taken from the first calculation, so those aren't checked.", "levels_above_valence_band": {"(+1/0)": {"VASP_eV": 3.38, "dft_eV": 3.46, "difference_as_percent_of_the_gap": 1.1}, "(0/−1)": {"VASP_eV": 4.47, "dft_eV": 4.56, "difference_as_percent_of_the_gap": 1.2}}, "formation_energy_from_the_elements_in_mid_gap": {"VASP_eV": 3.45, "dft_eV": 3.33, "difference_as_percent": -3.5}, "search_by_charge": {"+1": "It found no state more than 0.05 eV lower.", "0": "It found no state more than 0.05 eV lower.", "−1": "It found no state more than 0.05 eV lower."}}}, "HSE06": {"method": {"name": "HSE06 supercell at one k-point, with the atoms relaxed from where r²SCAN left them after a search in PBEsol, and also from where the other hybrid did, and corrected for its size, with r²SCAN's changes of energy in a larger supercell of 182 atoms", "program": "Our DFT code, after the semilocal runs in VASP 6.6.1, with our own scripts for the search, the relaxations and the size correction", "known_error": "As it's run here, against 45 measured levels of 3d metals on a site (19 in Si or Ge), this method was 0.18 eV off on average, or 16% of the gap (101% at worst), where guessing mid-gap is 24% off. Any that it didn't find in the gap (7) count as at its edge. That missed our pass mark, since it often mistook the change from one guest to another. As it's run here, 30 levels of 3d metals were 0.18 eV from measured ones on average, or 21% of their mean depth. Any that it didn't find in the gap (5) count as at its edge. The tests of the method as it's run here weren't blind: the calculation, and our rules for which values count, were refined after results on those cases had been seen, though nothing was fitted to them."}, "values": {"host_band_gap_eV": 7.18, "stable_charges": [1, 0, -1], "transition_levels": [{"charges": "+1/0", "above_valence_band_eV": 2.83, "below_conduction_band_eV": 4.35}, {"charges": "0/-1", "above_valence_band_eV": 4.15, "below_conduction_band_eV": 3.04}], "capture_of_a_carrier": {"charge_before": -1, "captures": "hole", "zero_phonon_line_eV": 4.15, "relaxation_energy_eV": 1.65, "mean_phonon_energy_meV": 65, "huang_rhys_factor": 25.2, "classical_barrier_to_nonradiative_capture_eV": 0.95, "emission_peak_if_radiative_eV": 2.5, "emission_width_at_300_K_eV": 0.84}}}, "DD-RSH-CAM": {"method": {"name": "DD-RSH-CAM supercell at one k-point, with the atoms relaxed from where r²SCAN left them after a search in PBEsol, and corrected for its size, with r²SCAN's changes of energy in a larger supercell of 182 atoms", "program": "Our DFT code, after the semilocal runs in VASP 6.6.1, with our own scripts for the search, the relaxations and the size correction", "known_error": "As it's run here, against 42 measured levels of 3d metals on a site (19 in Si or Ge), this method was 0.23 eV off on average, or 19% of the gap (89% at worst), where guessing mid-gap is 24% off. Any that it didn't find in the gap (7) count as at its edge. That missed our pass mark, since it often mistook the change from one guest to another. It gave no value for 3 more. As it's run here, 27 levels of 3d metals were 0.44 eV from measured ones on average, or 51% of their mean depth. We count that as a miss. Any that it didn't find in the gap (7) count as at its edge. It gave no value for 3 more, which may be the harder ones. The tests of the method as it's run here weren't blind: the calculation, and our rules for which values count, were refined after results on those cases had been seen, though nothing was fitted to them."}, "values": {"host_band_gap_eV": 9.23, "stable_charges": null, "transition_levels": [{"charges": "+1/0", "above_valence_band_eV": null, "below_conduction_band_eV": null}, {"charges": "0/-1", "above_valence_band_eV": null, "below_conduction_band_eV": null}]}}}, "agreement": "The functionals r²SCAN and HSE06 agree that this defect can turn positive (a donor level) or negative (an acceptor level), and that it is stable at a charge of +1, 0 and −1. A level counts here however deep it is, and needn't dope the crystal. Further charges may be stable in r²SCAN. The defect has no settled list of charges in DD-RSH-CAM. Of the levels that can be compared, (+1/0) differs most: r²SCAN and HSE06 put it 47% and 39% of the way up their gaps, and differ by 8% of the gap. Levels that aren't settled in DD-RSH-CAM are left out of this comparison, and may differ more. These results aren't independent: the hybrids start from r²SCAN's structures and spins, or from each other's, and try no other charge, and r²SCAN takes HSE06's band edges. At a charge of +4 their spins differ, with a net moment of 0 μB in r²SCAN, 2 μB in HSE06 and 4 μB in DD-RSH-CAM.", "formation_energy_from_the_elements_in_mid_gap": {"about": "The guest comes from its element at 0 K, and any atom that it replaces returns to its own, so no compound limits their chemical potentials. The Fermi level is in the middle of HSE06's gap, and each method has its own lowest charge there. The elements have r²SCAN's structures and magnetic orders in each method, but for weak moments and moves worth under 0.05 eV, and any change that r²SCAN found in a larger supercell is added in each. Unless it's noted otherwise, the r²SCAN and rev-vdW-DF2 values are VASP's, shifted by our DFT code's difference from it on single points in r²SCAN. The HSE06 value comes from the same code and supercells as its levels, with no dispersion forces. The rev-vdW-DF2 value comes from single points in VASP on r²SCAN's structures and spins, at each charge within 0.5 eV of the lowest in r²SCAN. HSE06's and rev-vdW-DF2's formation energies haven't been checked against measurements. The charge in mid-gap is 0 in r²SCAN, 0 in HSE06, +1 in rev-vdW-DF2. HSE06's value rests on elemental Mn, and a hybrid is poorly suited to a magnetic metal.", "r²SCAN": {"program": "VASP, shifted towards our DFT code", "charge": 0, "energy_eV": 3.33}, "HSE06": {"program": "our DFT code", "charge": 0, "energy_eV": 2.96, "by_charge_with_fermi_level_at_valence_band_top_eV": {"+1": 0.13, "0": 2.96, "−1": 7.11}}, "rev-vdW-DF2": {"program": "VASP, shifted towards our DFT code", "charge": 1, "energy_eV": 3.83}, "agreement": {"on_the_sign": "they agree", "spread_eV": 0.87, "spread_as_percent_of_the_mean_size": 26}}, "explaining_quantities": {"about": "These are for the first supercell, and the charges that came out stable, except those whose energy is only an estimate. Each functional relaxes from the last one's structure, and stops once it's predicted to gain under 8 meV more (16 in r²SCAN, after its first step), so distances may be a few hundredths of an Å off its own minimum, or still the last one's. One k-point can split bonds that should be equal, by as much as 6% for a soft centre in a narrow gap, and so a splitting of that size doesn't show a real distortion. A guest's move off its site may be false too. Orbitals are Kohn–Sham ones at the supercell's one k-point, which misses the band edges, and count from that functional's own valence-band top with no correction for the cell's charge, so they aren't transition levels. The nearest atoms needn't all be bonded.", "host_band_edges_on_r²SCAN's_structure_with_the_mean_potentials_aligned": {"r²SCAN": {"valence_band_top_eV": 0.0, "conduction_band_bottom_eV": 6.2}, "HSE06": {"valence_band_top_eV": -0.86, "conduction_band_bottom_eV": 6.32}}, "host_static_permittivity_in_r²SCAN_principal_values": [8.0, 8.0, 8.0], "r²SCAN": {"moments_and_shares": "within VASP's atomic spheres", "nearest_atoms_of_the_replaced_atom_Å": {"O": [1.92, 1.92, 1.92, 1.92, 1.92, 1.92]}, "by_charge": {"+1": {"nearest_atoms_Å": {"O": [1.91, 1.91, 1.91, 1.91, 1.91, 1.91]}, "guest_off_its_site_Å": 0.0, "largest_move_of_a_host_atom_Å": 0.04, "the_cell's_moment_μB": 3, "moment_on_the_guest_μB": 2.9, "highest_filled_orbital": {"eV": -0.07, "percent_on_the_guest": 0}, "lowest_empty_orbital": {"eV": 3.04, "percent_on_the_guest": 62}}, "0": {"no_atom_moved_in_this_functional": true, "nearest_atoms_Å": {"O": [1.94, 1.94, 1.94, 1.94, 2.12, 2.12]}, "guest_off_its_site_Å": 0.0, "largest_move_of_a_host_atom_Å": 0.21, "the_cell's_moment_μB": 4, "moment_on_the_guest_μB": 3.69, "highest_filled_orbital": {"eV": 2.6, "percent_on_the_guest": 63}, "lowest_empty_orbital": {"eV": 3.62, "percent_on_the_guest": 67}}, "-1": {"no_atom_moved_in_this_functional": true, "nearest_atoms_Å": {"O": [2.11, 2.11, 2.11, 2.11, 2.12, 2.12]}, "guest_off_its_site_Å": 0.0, "largest_move_of_a_host_atom_Å": 0.22, "the_cell's_moment_μB": 5, "moment_on_the_guest_μB": 4.48, "highest_filled_orbital": {"eV": 3.7, "percent_on_the_guest": 74}, "lowest_empty_orbital": {"eV": 6.86, "percent_on_the_guest": 63}}}}, "HSE06": {"moments_and_shares": "Hirshfeld's and Voronoi's, in our DFT code", "nearest_atoms_of_the_replaced_atom_Å": {"O": [1.92, 1.92, 1.92, 1.92, 1.92, 1.92]}, "by_charge": {"+1": {"nearest_atoms_Å": {"O": [1.89, 1.89, 1.89, 1.89, 1.89, 1.89]}, "guest_off_its_site_Å": 0.0, "largest_move_of_a_host_atom_Å": 0.03, "the_cell's_moment_μB": 3, "moment_on_the_guest_μB": 2.86, "highest_filled_orbital": {"eV": -0.08, "percent_on_the_guest": 0}, "lowest_empty_orbital": {"eV": 4.46, "percent_on_the_guest": 55}}, "0": {"no_atom_moved_in_this_functional": true, "nearest_atoms_Å": {"O": [1.94, 1.94, 1.94, 1.94, 2.12, 2.12]}, "guest_off_its_site_Å": 0.0, "largest_move_of_a_host_atom_Å": 0.21, "the_cell's_moment_μB": 4, "moment_on_the_guest_μB": 3.63, "highest_filled_orbital": {"eV": 1.94, "percent_on_the_guest": 43}, "lowest_empty_orbital": {"eV": 5.12, "percent_on_the_guest": 61}}, "-1": {"nearest_atoms_Å": {"O": [2.12, 2.12, 2.12, 2.12, 2.13, 2.13]}, "guest_off_its_site_Å": 0.0, "largest_move_of_a_host_atom_Å": 0.23, "the_cell's_moment_μB": 5, "moment_on_the_guest_μB": 4.46, "highest_filled_orbital": {"eV": 3.04, "percent_on_the_guest": 58}, "lowest_empty_orbital": {"eV": 7.99, "percent_on_the_guest": 7}}}}, "DD-RSH-CAM": {"moments_and_shares": "Hirshfeld's and Voronoi's, in our DFT code", "nearest_atoms_of_the_replaced_atom_Å": {"O": [1.91, 1.91, 1.91, 1.91, 1.91, 1.91]}, "by_charge": {"+4": {"is_settled": false, "nearest_atoms_Å": {"O": [1.88, 1.89, 1.89, 1.89, 1.89, 1.9]}, "guest_off_its_site_Å": 0.01, "largest_move_of_a_host_atom_Å": 0.32, "the_cell's_moment_μB": 4, "moment_on_the_guest_μB": 3.05, "highest_filled_orbital": {"eV": -0.18, "percent_on_the_guest": 0}, "lowest_empty_orbital": {"eV": 4.72, "percent_on_the_guest": 0}}, "+1": {"is_settled": false, "nearest_atoms_Å": {"O": [1.88, 1.88, 1.88, 1.88, 1.88, 1.88]}, "guest_off_its_site_Å": 0.0, "largest_move_of_a_host_atom_Å": 0.04, "the_cell's_moment_μB": 3, "moment_on_the_guest_μB": 3.04, "highest_filled_orbital": {"eV": -0.08, "percent_on_the_guest": 0}, "lowest_empty_orbital": {"eV": 6.8, "percent_on_the_guest": 54}}, "0": {"is_settled": false, "nearest_atoms_Å": {"O": [1.94, 1.94, 1.94, 1.94, 2.11, 2.11]}, "guest_off_its_site_Å": 0.0, "largest_move_of_a_host_atom_Å": 0.2, "the_cell's_moment_μB": 4, "moment_on_the_guest_μB": 3.72, "highest_filled_orbital": {"eV": 1.22, "percent_on_the_guest": 25}, "lowest_empty_orbital": {"eV": 8.04, "percent_on_the_guest": 64}}, "-1": {"is_settled": false, "nearest_atoms_Å": {"O": [2.13, 2.13, 2.13, 2.13, 2.13, 2.13]}, "guest_off_its_site_Å": 0.0, "largest_move_of_a_host_atom_Å": 0.23, "the_cell's_moment_μB": 5, "moment_on_the_guest_μB": 4.55, "highest_filled_orbital": {"eV": 2.16, "percent_on_the_guest": 42}, "lowest_empty_orbital": {"eV": 10.12, "percent_on_the_guest": 2}}}}}, "structure": {"host": {"relaxed_in": "r²SCAN", "relaxed_by": "our DFT code", "origin_choice": 2, "cell": {"a": 8.085}, "sites": [["Mg", "8a", 0.125, 0.125, 0.125], ["Al", "16d", 0.5, 0.5, 0.5], ["O", "32e", 0.2636, 0.2636, 0.2636]], "starting_structure": "a measured one from the Crystallography Open Database"}, "defect_in_r²SCAN": {"supercell_vectors_Å": [[-8.085, -4.042, 4.042], [-4.042, 4.042, 8.085], [-4.042, 8.085, -4.042]], "the_16_nearest_atoms_from_the_guest_by_charge_Å": {"+1": [["O", 0.11, 1.91, 0.11], ["O", -1.91, -0.11, -0.1], ["O", -0.1, -0.11, -1.91], ["O", 1.91, 0.1, 0.11], ["O", 0.11, 0.1, 1.91], ["O", -0.1, -1.91, -0.1], ["Al", 0.0, 2.04, 2.05], ["Al", 0.0, -2.05, -2.04], ["Al", 2.05, 2.04, 0.0], ["Al", -2.04, -2.05, 0.0], ["Al", -2.05, 0.0, -2.05], ["Al", 2.05, 0.0, 2.05], ["O", -1.9, -1.9, -1.9], ["O", 1.9, 1.9, 1.9], ["Mg", -1.03, 3.04, -1.03], ["Mg", 1.03, 1.03, -3.05]], "0": [["O", 0.12, 1.93, 0.14], ["O", -0.12, -1.93, -0.14], ["O", 1.93, 0.12, 0.14], ["O", -1.93, -0.12, -0.14], ["O", -0.16, -0.15, -2.11], ["O", 0.16, 0.15, 2.11], ["Al", -2.04, -2.03, -0.02], ["Al", 2.04, 2.03, 0.02], ["Al", -2.02, -0.01, -2.07], ["Al", 2.02, 0.01, 2.07], ["Al", 0.02, 2.02, 2.07], ["Al", -0.02, -2.02, -2.07], ["O", -1.93, -1.93, -1.92], ["O", 1.93, 1.93, 1.92], ["Mg", -1.01, 3.03, -1.02], ["Mg", 1.01, -3.03, 1.02]], "-1": [["O", 2.09, 0.18, 0.18], ["O", -0.18, -0.18, -2.09], ["O", 0.18, 0.18, 2.09], ["O", -2.09, -0.18, -0.18], ["O", 0.18, 2.11, 0.18], ["O", -0.18, -2.11, -0.18], ["Al", -2.04, -0.04, -2.04], ["Al", 2.04, 0.04, 2.04], ["Al", -0.03, -2.05, -2.05], ["Al", -2.05, -2.05, -0.03], ["Al", 0.03, 2.05, 2.05], ["Al", 2.05, 2.05, 0.03], ["Mg", 1.0, 1.01, -3.02], ["Mg", -3.02, 1.01, 1.0], ["Mg", 3.02, -1.01, -1.0], ["Mg", -1.0, -1.01, 3.02]]}}}, "notes": {"on all the methods": ["Charges from +4 to −2 were calculated, in a supercell of 84 atoms whose images lie 9.9 Å apart. There, at one mean-value k-point, away from Γ, VASP relaxed 52 defect structures with PBEsol, and then, with r²SCAN, the best at each charge that the defect held. A relaxation stops, often at its first step in the second functional, once it is predicted to gain under 4 meV more in the first or 8 meV in the second (16 after its first step), and that gain is counted. One that runs out of steps may have up to 50 meV left. The size correction (after Kumagai and Oba) uses a static permittivity of 8.0. Of the structures in PBEsol, 12 began from random distortions, at charges of +1, 0 and −1. Where PBEsol left other forms near the best there, the lowest few were relaxed in r²SCAN too. That stage found no clearly lower state that is counted.", "Only the nearest neighbours are listed, so longer bonds may be left out.", "Every value leaves out spin–orbit coupling, which in r²SCAN hardly changes the host's gap.", "The host was relaxed with its symmetry kept. On a coarser k-mesh that both codes took, VASP's gap with the supercell's PAW files differs from our DFT code's in HSE06 by −0.018 eV (−0.3%), and in DD-RSH-CAM by −0.079 eV (−0.9%). The conduction-band bottom is set by our DFT code's gap, so depths below it from VASP's cells would change by as much against VASP's own.", "DD-RSH-CAM's share of exact exchange comes from the electronic permittivity in r²SCAN, and wasn't made self-consistent. Fitted to the screening in the random-phase approximation on r²SCAN's bands, its inverse range is 1.50 Å⁻¹.", "The search can still miss a lower structure. In 91 settled defects of a random sample, twelve further random starting structures at each charge that they held lowered the least energy at some Fermi level by over 0.1 eV in 11, in r²SCAN's first supercell. The median of those falls was 0.4 eV (17% of the gap), and the largest 1.9 eV. Counting unstable charges too, 27 of 424 states fell by over 0.1 eV. This record's values include no such further random structures.", "To scale any error here, 0.1 eV is 1.4% of this crystal's gap in HSE06. The tests and other runs of ours that the methods' notes cite mostly used earlier builds of the programs."], "on r²SCAN": ["At a charge of +4, HSE06's search found another spin lower, by up to 2.29 eV. That may not have been run or counted in r²SCAN, so its energy there may be too high, and a level wrong or missing.", "Aligned by the mean electrostatic potential, HSE06's valence-band top lies 0.86 eV below r²SCAN's, and its conduction-band bottom 0.11 eV above r²SCAN's, whose gap is 6.20 eV with the supercell's settings. Unless it is said below, a deep level stays put while those edges move, so its depth changes by that edge's shift.", "With r²SCAN, VASP also relaxed the states that are stable or nearly so in a larger supercell, of 182 atoms whose images lie 12.8 Å apart, and corrected them likewise. That changed their energies by −0.02 eV at +1, −0.02 eV at 0 and −0.08 eV at −1. The results include those changes, while the structures and the relaxation that follows a capture are the first cell's. Any other charge takes the change of the nearest one that was repeated. Counting from the valence-band top, the first cell alone gave (+1/0) at 3.38 eV; (0/−1) at 4.53 eV.", "At a charge of +1, with three unpaired electrons and 98% of the atoms' spin on one Mn, it has 6 O at 1.91 Å, where Al had 6 O at 1.92 Å. At a charge of 0, with four unpaired electrons and 95% of the atoms' spin on one Mn, it has 6 O at 1.94 to 2.12 Å, where Al had 6 O at 1.92 Å. At a charge of −1, with five unpaired electrons and 94% of the atoms' spin on one Mn, it has 6 O at 2.11 Å, where Al had 6 O at 1.92 Å.", "At a charge of +1 the defect can capture an electron from the conduction-band bottom, which frees 3.81 eV. The atoms then move, by 1.5 amu^½ Å in mass-weighted distance, and give 1.46 eV to phonons, so the emission peaks at 2.35 eV. Of that relaxation, 0.46 eV is the correction for the cell's size, mostly for the ions' polarisation beyond it. The motion and its forces are only those within the cell. By the forces that set off that motion, the phonons' mean energy is 82 meV, and so the Huang–Rhys factor is 18. That makes the band 0.81 eV wide at half its height in the cold, and 0.85 eV at 300 K. The two states' parabolas cross 0.95 eV up, which is the classical barrier to capture without light. Any error in HSE06's gap passes into these energies. Stiff modes rule the phonons' mean energy, so the Huang–Rhys factor is a lower bound. This isn't the light of a transition within Mn's own d or f shells, which wasn't calculated. In our tests of an earlier version of this method in GaN, emission peaks were 0.15 to 0.9 eV too low, or 4 to 26% of its gap.", "Where Mn has a partly filled d or f shell, its levels are less sure, since r²SCAN misplaces such a shell.", "With the Fermi level at the valence-band top, the formation energy is 13.16 eV at a charge of −2. By these runs that charge is never stable, and in a larger cell the defect may not keep it.", "No formation energy is given at a charge of +4 or +2, where the spin that lay lowest in PBEsol had some of its charge in a band, so that the one that was kept may be an excited state.", "O₂ is taken as no richer than at 1000 K and 1 bar, and all else is at 0 K. With the Fermi level less than 3.02 eV above the valence-band top, or less than 2.35 eV below the conduction-band bottom, its energy is below zero, so it would form until it had pushed the Fermi level back.", "HSE06 often makes so wide a gap too narrow, by a few tenths of an eV or, in the widest, by over 2 eV, so levels may lie further from one edge or both than is given, and one just inside the true gap may be missed. The edges' error also passes into the formation energies of charged states, and of those with a shallow or localised carrier.", "The chemical potentials rest on energies at 0 K in r²SCAN, by our DFT code, of the elements, the host and any competing phases, each relaxed within its symmetry and searched for lower magnetic states in small cells. Those phases were picked from lists of known and predicted crystals by earlier calculations and learned potentials' estimates, so one may have been missed. Unmeasured cells that seem to be only the host with a little of the guest weren't counted.", "The formation energy depends only on the difference between the two chemical potentials, and other pairs may give the same."], "on HSE06": ["Our DFT code then relaxed the perfect cell and nine of the defect's structures in HSE06, on the same lattice. The perfect cell's atoms hardly moved. The valence-band top and the gap of 7.18 eV are HSE06's by our DFT code for the crystal's own cell, whose atoms were relaxed likewise, but on a k-mesh and with its symmetry kept. That hardly changed the gap.", "At each structure's end our DFT code searched for a lower electronic state, with the net spin free. The atoms were held in that search, so it can miss a state that is lower only once they have moved. At a charge of +4 the state that counts is that search's, with two unpaired electrons, and lies 2.29 eV below the state with no net spin from which the search began, which is part of its gain on relaxing. At a charge of +2 it found a state 1.61 eV lower, with a net moment of 2.0 μB, which isn't counted, since a carrier is in a band or a wide orbital there, which gains too much by exchange with itself in so small a cell.", "At a charge of +4 the defect was also relaxed from the structure and spin that it has in DD-RSH-CAM, which gave no clearly lower state that it holds tightly.", "With r²SCAN, VASP also relaxed the states that are stable or nearly so in a larger supercell, of 182 atoms whose images lie 12.8 Å apart, and corrected them likewise. That changed their energies by −0.02 eV at +1, −0.02 eV at 0 and −0.08 eV at −1. HSE06 wasn't run in that cell, and its energies at those charges are given the same changes. Any other charge takes the change of the nearest one that was repeated.", "As the Fermi level rises through the gap, the defect's charge goes from +1 to 0, then −1. (+1/0) lies 2.83 eV above the valence-band top and 4.35 eV below the conduction-band bottom. (0/−1) lies 4.15 eV above the valence-band top and 3.04 eV below the conduction-band bottom.", "Counting from the valence-band top, the study from r²SCAN's energies, in the same gap, has (+1/0) at 3.37 eV; (0/−1) at 4.47 eV.", "At a charge of +1, with three unpaired electrons and 95% of the atoms' spin on one Mn, it has 6 O at 1.89 Å, where Al had 6 O at 1.92 Å. At a charge of 0, with four unpaired electrons and 91% of the atoms' spin on one Mn, it has 6 O at 1.94 to 2.12 Å, where Al had 6 O at 1.92 Å. At a charge of −1, with five unpaired electrons and 89% of the atoms' spin on one Mn, it has 6 O at 2.12 Å, where Al had 6 O at 1.92 Å.", "The defect's own relaxation in HSE06 gained 2.56 eV at +4, 0.05 eV at +2, 0.01 eV at +1, 0.00 eV at 0, 0.01 eV at −1 and 0.01 eV at −2.", "At a charge of −1 the defect can capture a hole from the valence-band top, which frees 4.15 eV. The atoms then move, by 1.9 amu^½ Å in mass-weighted distance, and give 1.65 eV to phonons, so the emission peaks at 2.50 eV. Of that relaxation, 0.46 eV is the correction for the cell's size, mostly for the ions' polarisation beyond it. The motion and its forces are only those within the cell. By the forces that set off that motion, the phonons' mean energy is 65 meV, and so the Huang–Rhys factor is 25. That makes the band 0.77 eV wide at half its height in the cold, and 0.84 eV at 300 K. The two states' parabolas cross 0.95 eV up, which is the classical barrier to capture without light. Any error in HSE06's gap passes into these energies. Stiff modes rule the phonons' mean energy, so the Huang–Rhys factor is a lower bound. This isn't the light of a transition within Mn's own d or f shells, which wasn't calculated. This hybrid's light, as it's calculated here, wasn't checked against measurement.", "Where Mn has a partly filled d or f shell, its levels are less sure, since its starting structures and spins come from semilocal functionals, and a hybrid too can misplace such a shell.", "HSE06 often makes so wide a gap too narrow, by a few tenths of an eV or, in the widest, by over 2 eV, so levels may lie further from one edge or both than is given, and one just inside the true gap may be missed."], "on DD-RSH-CAM": ["Our DFT code then relaxed the perfect cell and eight of the defect's structures in DD-RSH-CAM, on the same lattice. The perfect cell's atoms moved by up to 0.01 Å, which gained 0.05 eV, and the defect's structures were given the same moves beforehand. The valence-band top and the gap of 9.24 eV are DD-RSH-CAM's by our DFT code for the crystal's own cell, whose atoms were relaxed likewise, but on a k-mesh and with its symmetry kept. That narrowed the gap by 0.02 eV. DD-RSH-CAM's share of exact exchange falls from 100% at short range to 34% at long range, which is the inverse of the crystal's electronic permittivity, and is half way between at 0.3 Å.", "At a charge of +4 the last holes include some on the host's atoms, up to 4.7 Å from the guest. Their level of 0.88 eV is hardly deeper, if at all, than that of a hole in the perfect crystal, which we estimate at 1.49 eV. So that charge isn't counted. Whether a charge more positive than +1 is stable isn't known.", "At each structure's end our DFT code searched for a lower electronic state, with the net spin free. The atoms were held in that search, so it can miss a state that is lower only once they have moved. At a charge of +2 the state that counts is that search's, with two unpaired electrons, and lies 3.64 eV below the state with no net spin from which the search began, which is part of its gain on relaxing.", "With r²SCAN, VASP also relaxed the states that are stable or nearly so in a larger supercell, of 182 atoms whose images lie 12.8 Å apart, and corrected them likewise. That changed their energies by −0.02 eV at +1, −0.02 eV at 0 and −0.08 eV at −1. DD-RSH-CAM wasn't run in that cell, and its energies at those charges are given the same changes. Any other charge takes the change of the nearest one that was repeated.", "As the Fermi level rises through the gap, the defect's charge seems to go from +4 to +1, then 0, then −1. (+4/+1) isn't settled: at a charge of +3, a further electron may well be held like the one before it, but this method can't show by how much. Whatever that state's energy, the charges +4 and +2 cross 1.19 eV above the valence-band top and 8.04 eV below the conduction-band bottom. The charge of +1 may not be stable at all, since the state at a charge of +3 may lie lower. (+1/0) isn't settled, and came out 3.25 eV above the valence-band top and 5.99 eV below the conduction-band bottom. (0/−1) isn't settled, and came out 4.96 eV above the valence-band top and 4.27 eV below the conduction-band bottom.", "Counting from the valence-band top, the study from r²SCAN's energies, in HSE06's gap of 7.2 eV, has (+1/0) at 3.37 eV; (0/−1) at 4.47 eV. That puts (+1/0) 3.81 eV and (0/−1) 2.71 eV below HSE06's conduction-band bottom.", "At a charge of +4, with four unpaired electrons and 49% of the atoms' spin on one Mn, it has 6 O at 1.89 Å, where Al had 6 O at 1.91 Å. At a charge of +1, with three unpaired electrons and 95% of the atoms' spin on one Mn, it has 6 O at 1.88 Å, where Al had 6 O at 1.91 Å. At a charge of 0, with four unpaired electrons and 93% of the atoms' spin on one Mn, it has 6 O at 1.94 to 2.11 Å, where Al had 6 O at 1.91 Å. At a charge of −1, with five unpaired electrons and 91% of the atoms' spin on one Mn, it has 6 O at 2.13 Å, where Al had 6 O at 1.91 Å.", "The defect's own relaxation in DD-RSH-CAM gained 3.22 eV at +4, 3.78 eV at +2, 0.03 eV at +1, 0.01 eV at 0, 0.02 eV at −1 and 0.11 eV at −2.", "The following capture's numbers are only for information, and aren't settled, since its level isn't. At a charge of −1 the defect can capture a hole from the valence-band top, which frees 4.96 eV. The atoms then move, by 1.9 amu^½ Å in mass-weighted distance, and give 1.87 eV to phonons, so the emission peaks at 3.09 eV. Of that relaxation, 0.48 eV is the correction for the cell's size, mostly for the ions' polarisation beyond it. The motion and its forces are only those within the cell. By the forces that set off that motion, the phonons' mean energy is 69 meV, and so the Huang–Rhys factor is 27. That makes the band 0.84 eV wide at half its height in the cold, and 0.90 eV at 300 K. The two states' parabolas cross 1.3 eV up, which is the classical barrier to capture without light. Any error in DD-RSH-CAM's gap passes into these energies.", "Where Mn has a partly filled d or f shell, its levels are less sure, since its starting structures and spins come from semilocal functionals, and a hybrid too can misplace such a shell.", "These further numbers aren't settled. Another state at a charge of +2 isn't counted, since a carrier is held only weakly or loosely, and a distortion that wasn't calculated might trap it. If it is counted, then by DD-RSH-CAM's own states, at +4, +2, +1, 0, −1 and −2, (+4/+1) lies 0.88 eV above the valence-band top, and the uncounted state at a charge of +2 misses being stable by 0.54 eV. The energy of so spread a hole depends on the cell. At its one k-point, the perfect crystal's highest filled level lies 0.01 eV below the valence-band top, and the hole gains up to 0.65 eV by exchange with itself.", "In our tests on oxides of Zn, Cd or main-group metals, DD-RSH-CAM's gap was usually wider than the measured one, in nine of them by 0.7 eV on average. So this gap may be too wide, and levels may lie nearer one edge or both than is given.", "The search can miss holes that are trapped on separate anions, and the hybrid was given a further start for them only where its notes say so, on one choice of atoms. So a state with several holes may lie lower than any here, by some tenths of an eV or more, which would move or add levels on the valence band's side."]}, "run_times": ["HSE06 single point, with a search for lower states, in our DFT code, 2 runs (84 atoms): 163 to 625 s each on 8 vCPUs (AMD EPYC, Intel Xeon).", "HSE06 relaxation, with a search for lower states, in our DFT code, 12 runs (84 atoms): 75 to 3,600 s each on 8 vCPUs (AMD EPYC, Intel Xeon).", "HSE06 band edges of the host in our DFT code (14 atoms): 12 s on 16 vCPUs (AMD EPYC).", "HSE06 relaxation of the host's own cell in our DFT code (14 atoms): 20 s on 8 vCPUs (AMD EPYC).", "HSE06 band edges of the host in our DFT code (14 atoms): 80 s on 8 vCPUs (Intel Xeon).", "DD-RSH-CAM single point, with a search for lower states, in our DFT code, 2 runs (84 atoms): 335 to 1,595 s each on 8 vCPUs (AMD EPYC).", "DD-RSH-CAM relaxation, with a search for lower states, in our DFT code, 11 runs (84 atoms): 305 to 11,422 s each on 8 vCPUs (AMD EPYC, Intel Xeon).", "DD-RSH-CAM band edges of the host in our DFT code (14 atoms): 18 s on 16 vCPUs (AMD EPYC).", "DD-RSH-CAM relaxation of the host's own cell in our DFT code (14 atoms): 108 s on 8 vCPUs (Intel Xeon).", "DD-RSH-CAM band edges of the host in our DFT code (14 atoms): 52 s on 8 vCPUs (AMD EPYC).", "HSE06 single point of a reference in our DFT code, 2 runs (1 to 29 atoms): 11 to 1,838 s each on 8 vCPUs (AMD EPYC).", "r²SCAN single point, with a search for lower states, in our DFT code, 4 runs (84 atoms): 34 to 98 s each on 8 vCPUs (AMD EPYC).", "r²SCAN single point of a reference in our DFT code, 2 runs (1 to 29 atoms): 3 to 104 s each on 8 vCPUs (AMD EPYC)."]}